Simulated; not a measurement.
{"formula": "TlInGeF6", "space_group": "P3m1", "property": "orbital make-up of the electronic states", "method": {"name": "r²SCAN, with Löwdin's projections of the states", "program": "our DFT code", "known_error": "In our tests on 61 crystals, our DFT code and VASP agreed within 0.05 eV on a centre and 1 point on a share nine times in ten, but another choice of orbitals often changes a share by 10 to 60% of itself, and typically moves a centre by 0.1 eV, or by 0.3 for an early metal's d and 0.7 for a metal's p."}, "notes": ["Our DFT code projects the states on free atoms' orbitals, made orthogonal by Löwdin's method, and our own script averages over energy, so counts and shares are approximate.", "A shell's centre is the mean energy of the middle 80% of its filled states, over all its element's atoms, and its marks are the means around their 10% and 90% points. Its count includes its share of the bonds, so a formally empty shell has one too.", "What a shell has below the lowest energy that is counted, as in the 2s bands of N, O and F, is left out, so its count can be short.", "Energies are from the valence-band top, and states are counted down to −12 eV, or −17 for Tl 6s, In 5s and Ge 4s. A shell may have gaps between its marks, so its centre is a mean and needn't be a level. Weight in a distant band can pull a mark far out, and the centre too.", "The shares of the highest filled and the lowest empty state are means over any states that are degenerate with them. Those within 0.3 eV can differ, since a flatter band nearby can outweigh that state.", "The rest of the states lies in shells that aren't named, such as most elements' outer s, or in no orbital, as between the atoms.", "These states are calculated without spin–orbit coupling, which would split In 5p and Tl 6p.", "The remaining notes are on the crystal's structure and ground state.", "Without spin–orbit coupling, the gap in r²SCAN of a halide of Tl or Pb is typically about 10% too narrow.", "With spin–orbit coupling a gap in r²SCAN is usually too narrow, so it needn't be nearer the real one than the gap without."], "values": {"filled_shells": {"Tl 6s": {"electrons_per_atom": 1.9, "centre_eV": -2.51, "lower_mark_eV": -5.2, "upper_mark_eV": -1.4}, "Tl 6p": {"electrons_per_atom": 0.4, "centre_eV": -3.84, "lower_mark_eV": -5.6, "upper_mark_eV": -0.7}, "In 5s": {"electrons_per_atom": 1.8, "centre_eV": -0.82, "lower_mark_eV": -4.8, "upper_mark_eV": -0.1}, "In 5p": {"electrons_per_atom": 0.4, "centre_eV": -4.14, "lower_mark_eV": -5.6, "upper_mark_eV": -2.0}, "Ge 4s": {"electrons_per_atom": 0.5, "centre_eV": -8.65, "lower_mark_eV": -8.8, "upper_mark_eV": -8.6}, "Ge 4p": {"electrons_per_atom": 0.7, "centre_eV": -5.95, "lower_mark_eV": -6.2, "upper_mark_eV": -5.3}, "F 2p": {"electrons_per_atom": 5.6, "centre_eV": -3.94, "lower_mark_eV": -6.2, "upper_mark_eV": -2.7}}, "shares_within_0.3_eV_of_the_valence_band_top_percent": {"In 5s": 72, "F 2p": 21, "Tl 6p": 3, "Tl 6s": 1, "In 5p": 1, "the rest": 1}, "shares_within_0.3_eV_of_the_conduction_band_bottom_percent": {"In 5p": 36, "Tl 6p": 34, "F 2p": 9, "Ge 4s": 6, "In 5s": 1, "Tl 6s": 1, "the rest": 13}, "shares_of_the_highest_filled_state_percent": {"In 5s": 77, "F 2p": 20, "In 5p": 1, "Tl 6p": 1, "the rest": 1}, "shares_of_the_lowest_empty_state_percent": {"In 5p": 37, "Tl 6p": 36, "F 2p": 8, "Ge 4s": 5, "the rest": 14}}, "structure": {"cell": {"a": 5.834, "c": 4.905}, "sites": [["Tl", "1a", 0, 0, 0], ["In", "1b", "1/3", "2/3", 0.4226], ["Ge", "1c", "2/3", "1/3", 0.6698], ["F", "3d", 0.5185, 0.4815, 0.8759], ["F", "3d", 0.8143, 0.1857, 0.4608]], "relaxed_in": "r²SCAN", "starting_structure": "a calculated one from the Alexandria database"}, "ground_state": {"method": "r²SCAN", "program": "our DFT code", "energy_above_hull_meV_per_atom": 81, "magnetic_order": "none"}, "run_times": {"this_property": ["Our DFT code, r²SCAN single point with density of states (9 atoms, 5×5×5 k-mesh, 1,452-point k-mesh for the density of states): 15 s on 16 vCPUs (Intel Xeon)."]}}